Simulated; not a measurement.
{"formula": "C2H5ClN4", "space_group": "P2_1/c", "property": "refractive index and optical absorption", "method": {"name": "r²SCAN+rVV10 by independent particles, moved to HSE06's gap, without excitons, local fields, phonons or spin–orbit coupling", "program": "dft", "known_error": "In our tests on three crystals of molecules or rare-gas atoms the refractive index was 6 to 9% too high, partly because their relaxed cells are denser than the measured ones."}, "notes": ["Local fields, which are strong in a molecule or a molecular ion, would lower the index most along its bonds, and can halve the birefringence.", "The onsets rest on HSE06's gap, which is too narrow in such crystals, and leave out excitons, which lower a real edge and so take back much of that error, or reverse it. In our two tests, that gap lay 0.3 and 0.4 eV above the measured edge of absorption.", "Coordinates of k are in the reciprocal axes of the conventional cell.", "The remaining notes are on the crystal's structure and ground state.", "In a crystal of molecules, the gap in r²SCAN+rVV10 was typically 35 to 45% narrower than by G₀W₀ in our tests."], "structure": {"cell": {"a": 4.966, "b": 7.239, "c": 14.594, "beta": 93.27}, "sites": [["C", "4e", 0.073, 0.0515, 0.3616], ["C", "4e", 0.1749, 0.7222, 0.5948], ["H", "4e", 0.1979, 0.2101, 0.4797], ["H", "4e", 0.2302, 0.5515, 0.8577], ["H", "4e", 0.2413, 0.6041, 0.5571], ["H", "4e", 0.3238, 0.5272, 0.3136], ["H", "4e", 0.3445, 0.147, 0.7397], ["N", "4e", 0.0566, 0.1829, 0.4254], ["N", "4e", 0.1458, 0.5678, 0.1933], ["N", "4e", 0.2182, 0.0499, 0.7648], ["N", "4e", 0.3068, 0.7084, 0.167], ["Cl", "4e", 0.4396, 0.225, 0.0896]], "relaxed_in": "r²SCAN+rVV10", "starting_structure": "a measured one from the Crystallography Open Database"}, "values": {"refractive_index_at_long_wavelengths": 1.65, "electronic_permittivity": 2.72, "refractive_index_at_589_nm": 1.67, "refractive_index_at_589_nm_by_polarisation": {"at 41° from a": 1.58, "along b": 1.64, "at 45° from c": 1.78}, "birefringence_at_long_wavelengths": 0.185, "birefringence_at_589_nm": 0.196, "abbe_number": 42, "onset_of_direct_absorption_at_1_per_μm_eV": 5.77, "onset_above_band_gap_eV": 0.01, "onset_of_direct_absorption_at_10_per_μm_eV": 5.99, "direct_absorption_at_589_nm_per_μm": 0, "efficiency_of_an_ideal_solar_cell_0.5_μm_thick_by_direct_absorption_percent": 0.0}, "ground_state": {"method": "r²SCAN+rVV10", "program": "dft", "energy_above_hull_meV_per_atom": 282, "magnetic_order": "none"}, "notes_on_the_results": {"notes": ["Every transition is moved up by 1.08 eV, which makes the least direct gap 5.76 eV, as in HSE06. That is also its band gap.", "The transition across r²SCAN+rVV10's least direct gap, at the zone-boundary point k = (0.5, 0, 0), is weak: its Kane energy 2|p|²/m is 0.35 eV, as a mean over polarisations. The first transition at that point whose mean Kane energy is 1 eV or more lies 1.42 eV higher.", "Some polarisation reaches 1 per μm at 5.76 eV, and at 5.91 eV all of them do, a spread of 0.15 eV. The first polarisation lies at 46° from a and the last at 42° from c, 89° apart.", "Up to 13 eV, the mean ε₂, smoothed by 0.1 eV, has 6 peaks, of which the lowest in energy and the most prominent are 2.3 at 6.8 eV, 2.4 at 7.4 eV, 3.0 at 8.3 eV and 3.1 at 9.3 eV."]}, "run_times": {"this_property": ["HSE06 single point with band energies (48 atoms, 18 k-points, bands at 6 k-points): 29 s on 16 vCPUs (Intel Xeon).", "r²SCAN+rVV10 single point with independent-particle optics (48 atoms, 32 k-points, 203 bands, k·p interpolation between the k-points): 26 s on 16 vCPUs (Intel Xeon).", "r²SCAN+rVV10 single point with independent-particle optics (48 atoms, 32 k-points, 1 k-point for the optics, 81 empty bands): 38 s on 16 vCPUs (AMD EPYC).", "Together these used 25 vCPU-minutes."]}}